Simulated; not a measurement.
{"formula": "K4V2O3(SO4)4", "space_group": "P-1", "property": "refractive index and optical absorption", "method": {"name": "r²SCAN by independent particles, moved to HSE06's gap, without excitons, local fields, phonons or spin–orbit coupling", "program": "dft", "known_error": "In our tests on 54 crystals with direct gaps over 1.2 eV, it missed the refractive index measured below the gap by 3% on average, while Abbe numbers were about a quarter too high, and absorption near the edge was often only half the measured."}, "notes": ["The onsets share the error of HSE06's gap. In our tests on 25 oxides of early transition metals to which it gave 2 to 4 eV, HSE06 missed the measured gap, mostly an edge of absorption, by 0.4 eV on average, and was usually too wide.", "Coordinates of k are in the reciprocal axes of the conventional cell.", "The remaining notes are on the crystal's structure and ground state.", "In our tests on thirteen oxides of pentavalent V, the gap in r²SCAN was from 13% narrower than the measured one to 30% wider, and more often wider."], "structure": {"cell": {"a": 7.878, "b": 10.434, "c": 11.912, "alpha": 76.74, "beta": 74.94, "gamma": 71.21}, "sites": [["K", "2i", 0.0602, 0.1652, 0.0486], ["K", "2i", 0.2041, 0.6509, 0.5527], ["K", "2i", 0.2926, 0.4581, 0.1436], ["K", "2i", 0.401, 0.0308, 0.3417], ["V", "2i", 0.1184, 0.2232, 0.6941], ["V", "2i", 0.4573, 0.2831, 0.7969], ["S", "2i", 0.0764, 0.9984, 0.6501], ["S", "2i", 0.1949, 0.5239, 0.8622], ["S", "2i", 0.3003, 0.3168, 0.472], ["S", "2i", 0.4228, 0.8245, 0.0034], ["O", "2i", 0.0137, 0.1476, 0.5939], ["O", "2i", 0.0456, 0.5995, 0.8018], ["O", "2i", 0.0594, 0.7107, 0.2178], ["O", "2i", 0.0758, 0.0548, 0.2855], ["O", "2i", 0.1259, 0.3689, 0.5706], ["O", "2i", 0.1738, 0.022, 0.7374], ["O", "2i", 0.1726, 0.3947, 0.9371], ["O", "2i", 0.2052, 0.9157, 0.566], ["O", "2i", 0.2348, 0.9022, 0.0034], ["O", "2i", 0.233, 0.3233, 0.3678], ["O", "2i", 0.2493, 0.608, 0.9205], ["O", "2i", 0.2977, 0.2204, 0.7598], ["O", "2i", 0.3647, 0.472, 0.7615], ["O", "2i", 0.3772, 0.1744, 0.5259], ["O", "2i", 0.3717, 0.7462, 0.3069], ["O", "2i", 0.4137, 0.4064, 0.4584], ["O", "2i", 0.4382, 0.6824, 0.0782], ["O", "2i", 0.4601, 0.1857, 0.1117], ["O", "2i", 0.494, 0.1214, 0.9197]], "relaxed_in": "r²SCAN", "starting_structure": "a calculated one from the Materials Project"}, "values": {"refractive_index_at_long_wavelengths": 1.68, "electronic_permittivity": 2.83, "refractive_index_at_589_nm": 1.72, "refractive_index_at_589_nm_by_polarisation": {"at 38° from b": 1.69, "at 35° from a": 1.73, "at 54° from c": 1.74}, "birefringence_at_long_wavelengths": 0.05, "birefringence_at_589_nm": 0.047, "abbe_number": 23, "onset_of_direct_absorption_at_1_per_μm_eV": 3.45, "onset_above_band_gap_eV": 0.01, "onset_of_direct_absorption_at_10_per_μm_eV": 3.88, "direct_absorption_at_589_nm_per_μm": 0, "efficiency_of_an_ideal_solar_cell_0.5_μm_thick_by_direct_absorption_percent": 1.1}, "ground_state": {"method": "r²SCAN", "program": "dft", "energy_above_hull_meV_per_atom": 0, "magnetic_order": "none"}, "notes_on_the_results": {"notes": ["Every transition is moved up by 1.26 eV, which makes the least direct gap 3.45 eV, as in HSE06. That is also its band gap, to within 0.02 eV.", "The transition across r²SCAN's least direct gap, at the zone-boundary point k = (0, 0.5, 0.5), is weak: its Kane energy 2|p|²/m is 0.01 eV, as a mean over polarisations. That is summed over the 2 transitions within about 0.03 eV of the lowest. The first transition at that point whose mean Kane energy is 1 eV or more lies 2.19 eV higher.", "Some polarisation reaches 1 per μm at 3.45 eV, and each has done so by 4.24 eV. But they don't all reach it at once until 4.62 eV.", "Up to 10 eV, the mean ε₂, smoothed by 0.1 eV, has 7 peaks, of which the lowest in energy and the most prominent are 0.97 at 3.9 eV, 1.4 at 5.6 eV, 2.3 at 7.2 eV and 1.5 at 9.5 eV."]}, "run_times": {"this_property": ["HSE06 single point with band energies (58 atoms, 8 k-points, bands at 4 k-points): 35 s on 32 vCPUs (AMD EPYC).", "r²SCAN single point with independent-particle optics (58 atoms, 18 k-points, 403 bands, k·p interpolation between the k-points): 54 s on 16 vCPUs (AMD EPYC).", "r²SCAN single point with independent-particle optics (58 atoms, 18 k-points, 1 k-point for the optics, 104 empty bands): 38 s on 16 vCPUs (AMD EPYC).", "Together these used 43 vCPU-minutes."]}}